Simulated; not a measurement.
{"formula": "DyTl", "space_group": "Pm-3m", "property": "plasma frequency and Fermi velocity", "method": {"name": "r²SCAN", "program": "Our DFT code and BoltzTraP2 26.3.1", "known_error": "In our tests on 28 metals, its plasma frequencies missed the measured ones by 13% in the median and were mostly too high, most of all in the magnets Fe and FeSn, at 1.7 and 2.6 times the measured."}, "notes": ["BoltzTraP2 interpolated the bands from 146 irreducible k-points. The sums over the Fermi surface are at 300 K, without spin–orbit coupling. The plasma frequency is Drude's, unscreened. All electrons are taken to have one mean free path λ, which isn't calculated. Correlations that make electrons heavier are left out.", "The remaining notes are on the crystal's structure and ground state.", "A real form can lie above another if it is made at high pressure or temperature. DFT can also misrank two forms, as r²SCAN puts rutile above anatase, and hcp Co above bcc.", "Dy is calculated as trivalent, with its 4f electrons held in the core, so their moment and levels are left out. Its PAW file is pslibrary's, regenerated with an added f projector that was set by agreement with VASP.", "The ground state's values with spin–orbit coupling are our DFT code's without it, plus the changes that VASP finds in r²SCAN, since our DFT code can't add it with our PAW files that hold 4f electrons in the core."], "values": {"plasma_frequency_eV": 4.45, "rms_fermi_velocity_1e5_m_per_s": 5.38, "resistivity_times_mean_free_path_1e-16_ohm_m2": 18.3}, "structure": {"cell": {"a": 3.764}, "sites": [["Dy", "1a", 0, 0, 0], ["Tl", "1b", 0.5, 0.5, 0.5]], "relaxed_in": "r²SCAN", "starting_structure": "a measured one from the Crystallography Open Database"}, "ground_state": {"method": "r²SCAN", "program": "our DFT code", "energy_above_hull_meV_per_atom": 16, "magnetic_order_without_4f_moments": "none"}, "notes_on_the_results": {"notes": ["On their own k-mesh, these sums have 0.70 states per eV and atom at the Fermi level.", "The remaining notes are on the crystal's structure and ground state.", "The crystal lies 16 meV per atom above another structure of this formula, one built by analogy with a form of DyGa, in space group Cmcm."]}, "run_times": {"this_property": ["Our DFT code, r²SCAN single point with band energies, 3 runs (2 atoms, 864 k-points): from 6 s (bands at 60 k-points) to 8 s (bands at 320 k-points) on 4 vCPUs (AMD EPYC), summing to 22 s.", "BoltzTraP2, band interpolation and Boltzmann transport, 2 runs (2 atoms, 3 bands): 7 s (146 irreducible k-points) and 8 s (60 irreducible k-points) on 4 vCPUs (AMD EPYC).", "Together these used 2.5 vCPU-minutes."]}}